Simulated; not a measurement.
{"material": "amorphous Nb₅₉Ti₁₈Ba₁₃Si₁₀ oxide", "family": "optical oxide films and glasses", "design": {"base": "Nb", "second": "Ba", "second_percent": 13, "third": "Si", "third_percent": 10, "fourth": "Ti", "fourth_percent": 18}, "nominal_atomic_percent": {"Ba": 4.11, "Nb": 18.64, "O": 68.4, "Si": 3.16, "Ti": 5.69}, "method": "One cell of this glass, which learned potentials quenched from the melt and DFT then relaxed. One cell's values scatter about the glass's. Springs kept the hot anions from pairing. So fast a quench leaves more disorder than a real glass has, and the composition may really crystallise or unmix. VASP then calculated the cells in r²SCAN+rVV10 at one k-point, without spin. A cell counts as relaxed if no force is over 0.15 eV/Å. A learned potential proposes how the ions follow a strain or a field, and directions in which it slides are pinned. That can leave one cell's modulus a fifth too high. The moduli are Voigt's averages, an upper bound. Neighbours are counted within 1.32 times the cation's usual distance to its three nearest anions, and their means are over the cations. The mean bond length averages each kind of bond's median. The formation energy is from the elements' crystals and molecules, whose runs had their own cutoff and k-meshes, with no correction. The electrons' responses are plain r²SCAN's. The spectrum is of independent electrons on a finer mesh, with the empty bands raised by HSE06's shift. Tauc's line is fitted where α is 30,000 to 200,000 per cm, and no gap is given where it ends well below the cells' lowest transitions. The index is at 633 nm, from ε∞ in a finite field, with that spectrum's dispersion.", "check_against_measurements": {"summary": "Against measurements on dense films and bulk glasses of oxides and oxynitrides, this method's mean error, and its root-mean-square error in a change, were: density 1% low and 5% (45 cases); Young's modulus 18% low and 21% (29 cases); index 1% high and 3% (34 cases); dielectric constant κ 3% low and 37% (76 cases); Tauc gap 13% low and 23% (31 cases, and 1 with no value). Over amorphous materials of all sorts, they were 1% high and 2% for 50 bond lengths, and 1% high and 13% for 53 coordination numbers. No formation energy or thermal conductivity was compared.", "properties": {"density": {"bar": "met", "least_change_taken_as_resolved": "12%"}, "Young's modulus": {"bar": "missed, with an error in a change of 21% (23% among films), against a bar of 11% and 64% for predicting no change", "least_change_taken_as_resolved": "26%"}, "refractive index": {"bar": "missed, with an error in a change of 4.1% among films, against a bar of 3.5% and 19% for predicting no change", "least_change_taken_as_resolved": "7%"}, "dielectric constant κ": {"bar": "missed, with an error in a change of 37% (45% among films), against a bar of 15% and 90% for predicting no change", "least_change_taken_as_resolved": "57%"}, "Tauc gap": {"bar": "missed, with an error in a change of 23%, against a bar of 9% and 39% for predicting no change", "least_change_taken_as_resolved": "26%"}, "mean bond length": {"bar": "missed, with an error in a change of 2.7% among films, against a bar of 2% and 22% for predicting no change", "least_change_taken_as_resolved": "4%"}, "mean coordination number": {"bar": "missed, with an error in a change of 13% (15% among films), against a bar of 10% and 69% for predicting no change", "least_change_taken_as_resolved": "17%"}}}, "atoms_in_the_cell": {"Ba": 4, "Nb": 18, "O": 67, "Si": 3, "Ti": 6}, "density_g_per_cm3": 4.498, "youngs_modulus_gpa": 66.993, "mean_coordination": 5.935, "mean_bond_length_angstrom": 2.132, "formation_energy_ev_per_atom": -3.015, "static_dielectric_constant": 21.76, "refractive_index": 2.126, "tauc_gap_ev": 4.271, "bulk_modulus_gpa": 62.555, "shear_modulus_gpa": 25.347, "electronic_dielectric_constant": 4.309, "hse06_gap_between_levels_at_gamma_ev": 4.473, "failures": [], "structure_from_the_learned_potential": {"cubic_cell_side_angstrom": 11.108, "positions_angstrom": {"Ba": [[8.155, 8.502, 0.162], [5.67, 1.873, 5.805], [0.974, 6.605, 10.414], [1.264, 2.634, 4.8]], "Nb": [[0.704, 2.869, 0.978], [8.452, 2.638, 2.941], [1.695, 10.633, 2.109], [4.222, 4.613, 1.85], [2.126, 7.872, 7.03], [1.942, 6.18, 3.364], [6.642, 6.239, 6.912], [9.342, 4.017, 8.354], [5.504, 6.421, 4.046], [8.388, 7.918, 4.796], [10.596, 9.409, 8.188], [5.063, 8.526, 9.099], [10.009, 5.971, 2.193], [1.954, 10.883, 9.431], [2.638, 2.982, 9.685], [6.392, 9.995, 3.238], [6.008, 3.783, 9.777], [8.172, 0.841, 8.326]], "O": [[7.468, 2.281, 1.397], [5.11, 0.614, 0.496], [9.364, 2.304, 9.347], [5.844, 0.734, 3.06], [5.189, 4.626, 0.099], [5.305, 9.435, 7.462], [2.674, 3.551, 0.409], [6.183, 9.742, 10.03], [10.849, 10.344, 1.943], [3.885, 10.497, 9.37], [2.671, 4.546, 8.751], [0.383, 4.58, 1.536], [4.143, 7.924, 10.76], [3.526, 7.454, 8.177], [6.862, 1.966, 9.946], [5.283, 6.532, 1.988], [4.541, 2.736, 1.977], [8.535, 0.116, 10.345], [6.264, 7.16, 8.689], [7.993, 9.879, 4.484], [0.639, 5.164, 4.417], [8.881, 7.266, 2.935], [0.03, 10.97, 9.036], [7.719, 7.879, 6.563], [5.343, 4.625, 3.403], [9.187, 4.362, 2.896], [10.598, 4.271, 6.803], [2.276, 1.358, 8.521], [1.178, 1.701, 2.335], [7.741, 4.357, 9.714], [5.297, 10.202, 4.916], [2.877, 6.196, 1.456], [3.141, 9.221, 6.092], [5.224, 7.605, 5.755], [0.536, 7.027, 2.39], [0.342, 7.192, 7.54], [5.154, 5.282, 5.904], [9.795, 6.738, 5.434], [1.82, 0.055, 0.131], [3.369, 0.399, 2.471], [10.205, 9.128, 4.315], [2.725, 4.42, 3.176], [0.821, 2.571, 10.201], [7.346, 2.803, 4.289], [1.288, 7.679, 4.939], [7.25, 6.115, 4.935], [7.978, 10.326, 2.063], [4.46, 2.299, 9.566], [3.594, 7.012, 3.844], [9.579, 1.176, 3.616], [9.043, 10.396, 7.578], [1.383, 10.334, 4.034], [6.615, 8.04, 3.671], [6.364, 0.503, 8.068], [10.041, 8.381, 9.543], [8.241, 2.231, 7.151], [10.414, 4.918, 9.383], [1.605, 9.05, 8.735], [0.575, 9.537, 6.449], [3.344, 3.243, 6.3], [2.453, 8.978, 1.739], [8.05, 5.197, 7.369], [9.592, 6.326, 0.511], [2.288, 5.938, 6.441], [5.396, 4.585, 8.183], [5.24, 9.234, 1.971], [9.979, 2.265, 0.994]], "Si": [[4.708, 1.152, 1.966], [0.621, 9.173, 4.865], [4.758, 9.132, 5.984]], "Ti": [[8.548, 1.75, 11.011], [3.667, 4.772, 7.016], [9.472, 10.529, 3.144], [0.075, 5.865, 6.095], [4.014, 7.859, 1.409], [5.415, 0.412, 9.852]]}}, "structure_relaxed_by_dft": {"cubic_cell_side_angstrom": 11.06, "positions_angstrom": {"Ba": [[8.091, 8.448, 0.203], [5.611, 1.927, 5.803], [1.021, 6.565, 10.398], [1.124, 2.572, 4.845]], "Nb": [[0.707, 2.852, 0.979], [8.427, 2.634, 2.961], [1.683, 10.612, 2.094], [4.214, 4.6, 1.853], [2.099, 7.867, 6.999], [1.926, 6.173, 3.326], [6.623, 6.18, 6.863], [9.32, 3.954, 8.3], [5.472, 6.415, 4.018], [8.363, 7.886, 4.76], [10.521, 9.251, 8.163], [5.032, 8.464, 9.055], [9.94, 5.948, 2.185], [1.893, 10.85, 9.365], [2.614, 2.97, 9.624], [6.364, 9.988, 3.233], [5.998, 3.757, 9.738], [8.204, 0.79, 8.311]], "O": [[7.416, 2.305, 1.418], [5.096, 0.601, 0.484], [9.315, 2.282, 9.37], [5.845, 0.784, 3.058], [5.176, 4.622, 0.089], [5.304, 9.426, 7.447], [2.642, 3.533, 0.392], [6.156, 9.691, 9.974], [10.799, 10.276, 1.92], [3.845, 10.451, 9.308], [2.65, 4.57, 8.74], [0.383, 4.566, 1.529], [4.115, 7.888, 10.717], [3.523, 7.406, 8.119], [6.824, 1.958, 9.936], [5.281, 6.509, 1.985], [4.501, 2.726, 1.928], [8.5, 0.081, 10.297], [6.231, 7.094, 8.632], [7.955, 9.87, 4.468], [0.652, 5.135, 4.386], [8.808, 7.289, 2.865], [0.002, 10.891, 8.948], [7.712, 7.839, 6.529], [5.342, 4.588, 3.403], [9.179, 4.344, 2.945], [10.587, 4.206, 6.722], [2.237, 1.359, 8.437], [1.186, 1.677, 2.337], [7.722, 4.343, 9.632], [5.278, 10.191, 4.901], [2.863, 6.176, 1.447], [3.134, 9.204, 6.075], [5.214, 7.583, 5.732], [0.512, 7.015, 2.354], [0.269, 7.214, 7.485], [5.109, 5.268, 5.863], [9.751, 6.67, 5.34], [1.798, 0.072, 0.125], [3.378, 0.381, 2.475], [10.154, 9.092, 4.319], [2.72, 4.408, 3.165], [0.797, 2.529, 10.154], [7.348, 2.812, 4.33], [1.288, 7.663, 4.899], [7.227, 6.076, 4.891], [7.948, 10.34, 2.053], [4.424, 2.291, 9.498], [3.578, 7.033, 3.802], [9.57, 1.178, 3.649], [8.976, 10.241, 7.57], [1.365, 10.338, 4.027], [6.575, 8.037, 3.663], [6.382, 0.553, 8.022], [10.033, 8.304, 9.599], [8.412, 2.163, 7.109], [10.419, 4.876, 9.286], [1.59, 8.98, 8.717], [0.596, 9.517, 6.433], [3.265, 3.27, 6.294], [2.437, 8.94, 1.745], [8.05, 5.149, 7.308], [9.51, 6.227, 0.499], [2.214, 5.934, 6.427], [5.393, 4.517, 8.103], [5.231, 9.222, 1.935], [9.925, 2.245, 1.042]], "Si": [[4.702, 1.149, 1.95], [0.625, 9.159, 4.849], [4.756, 9.113, 5.974]], "Ti": [[8.501, 1.715, 11.012], [3.623, 4.786, 7.006], [9.441, 10.501, 3.138], [0.074, 5.821, 6.047], [4.004, 7.864, 1.421], [5.381, 0.39, 9.786]]}}, "run_times": ["melt and quench on the learned potential PET-MAD-S 1.6 (with VASP's single points, to correct its pressure), 6 runs (98 to 102 atoms): 3,713 to 7,793 s each on 4 vCPUs (AMD EPYC, Intel Xeon).", "r²SCAN+rVV10 relaxation in VASP, 6 runs (98 to 102 atoms): 576 to 3,390 s each on 16 vCPUs (AMD EPYC, Intel Xeon).", "r²SCAN response to a field in VASP, 4 runs (98 to 102 atoms): 2,427 to 4,441 s each on 16 vCPUs (AMD EPYC).", "r²SCAN+rVV10 force constants in VASP, 4 runs (98 to 102 atoms): 614 to 1,068 s each on 16 vCPUs (AMD EPYC, Intel Xeon).", "r²SCAN+rVV10 elastic constants in VASP, 6 runs (98 to 102 atoms): 1,057 to 2,023 s each on 16 vCPUs (AMD EPYC, Intel Xeon).", "HSE06 levels in VASP, 4 runs (98 to 102 atoms): 369 to 561 s each on 16 vCPUs (AMD EPYC).", "r²SCAN optical spectrum in VASP, 4 runs (98 to 102 atoms): 1,080 to 1,380 s each on 16 vCPUs (AMD EPYC).", "r²SCAN response to a field in VASP (again, by damped steps, as the Born charges had missed their sum rule) (98 atoms): 4,121 s on 16 vCPUs (Intel Xeon)."]}